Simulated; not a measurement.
{"formula": "LaPt2Zn3", "space_group": "P6/mmm", "property": "surface energy and work function", "of": {"face": "(0 0 0 1)", "termination": "half a plane of Zn, with LaPt2 at 2.11 Å beneath it as cut"}, "method": {"name": "r²SCAN on a slab", "program": "dft", "known_error": "In our r²SCAN tests, work functions were 0.2 eV too low on average and up to 0.7 (37 faces of 16 crystals), and five elements' mean surface energies within 21% of measurement; compounds' are untested."}, "notes": ["The surface stress is rough: in our test on one face of a metal, it went from 0.8 to 1.9 N/m with the mesh and the thickness.", "The cut leaves half of one plane on each side, and a face that ends in a whole plane can have very different values.", "The cut breaks 23.2 La–Zn (3.45 Å), 23.2 Pt–Zn (2.63 Å) and 7.7 Zn–Zn (2.73 Å) bonds per nm², for the two new faces together.", "The slab is bare and stoichiometric. A learned potential (PET-OMat) chose its cut and starting positions, from which r²SCAN relaxed it. A reconstruction may have been missed, and no other thickness was tried.", "The values leave out spin–orbit coupling."], "structure": {"cell": {"a": 5.461, "c": 4.21}, "sites": [["La", "1a", 0, 0, 0], ["Pt", "2c", "1/3", "2/3", 0], ["Zn", "3g", 0.5, 0, 0.5]], "relaxed_in": "r²SCAN", "starting_structure": "a calculated one from the Open Quantum Materials Database", "slab": {"atoms": 48, "thickness_A": 16.8, "surface_cell": {"a": 5.46, "b": 9.46, "gamma": 90.0}}}, "values": {"surface_energy_J_per_m2": 1.42, "work_function_eV": 3.99, "tensile_surface_stress_averaged_over_directions_N_per_m": 1.4, "outer_atoms_move_out_from_slab_middle_A": {"Zn": -0.14}}, "ground_state": {"method": "r²SCAN", "program": "dft", "energy_above_hull_meV_per_atom": 29, "magnetic_order": "none"}, "notes_on_the_results": {"notes": ["Another cut of this face gives 1.32 J/m², as the mean of its two sides."]}, "run_times": {"this_property": ["The learned potential PET-OMat, first guess at the structure, which DFT may not use (6 atoms): 11 s on 4 vCPUs (AMD EPYC).", "The learned potential PET-OMat, screening and relaxations of candidate slabs, 3 runs (at most 112 atoms): from 36 s (1 face) to 3.0 min (12 faces) on 16 vCPUs (Intel Xeon), summing to 4.5 min.", "r²SCAN relaxation in a fixed cell, 5 runs (cell with vacuum): from 11 s (24 atoms, 49 k-points, 4 steps) to 1.8 min (30 atoms, 49 k-points, 5 steps) on 16 vCPUs, summing to 4.4 min.", "r²SCAN single point, 7 runs: from 12 s (24 atoms, 100 k-points, cell with vacuum) to 4.3 min (60 atoms, 48 k-points, cell with vacuum) on 16 vCPUs, summing to 8.0 min.", "r²SCAN single point, 3 runs (6 atoms): from 19 s (1,600 k-points) to 76 s (2,100 k-points) on 4 vCPUs (Intel Xeon), summing to 2.7 min.", "Together these used 4.7 vCPU-hours.", "These runs were for 5 cuts of its faces together."]}}